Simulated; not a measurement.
{"formula": "AgCu4F8", "space_group": "C2/m", "property": "magnetocrystalline anisotropy and orbital moments", "method": {"name": "r²SCAN with spin–orbit coupling, by second variation with a local stand-in for r²SCAN's exchange–correlation kernel in the spins' response", "program": "dft", "known_error": "On 20 ferromagnetic metals in our tests, given their measured structures and orders, it had the measured easy direction for 15 and the anisotropy constant within a factor of two for 10, but another order can reverse its sign."}, "notes": ["These values belong to the calculated collinear order, which may well not be the real one, and another order would have others.", "The finest k-mesh has 1,960 points, with 111 empty bands and a smearing of 0.1 eV.", "An element's sites are numbered as they come in the structure.", "The remaining notes are on the crystal's structure and ground state.", "r²SCAN+U can choose the wrong magnetic order, or give one to a crystal that really has none."], "caution": "The crystal's structure or ground state is in some doubt; see the notes after the results.", "structure": {"cell": {"a": 11.101, "b": 5.937, "c": 7.5, "beta": 129.83}, "sites": [["Ag", "2a", 0, 0, 0], ["Cu", "4h", 0, 0.2519, 0.5], ["Cu", "4i", 0.2695, 0, 0.0077], ["F", "4i", 0.0116, 0, 0.3414], ["F", "4i", 0.4857, 0, 0.6576], ["F", "8j", 0.2332, 0.2408, 0.1577]], "relaxed_in": "r²SCAN+U (U = 3 eV on Cu)", "starting_structure": "a calculated one from the Alexandria database"}, "values": {"anisotropy_constant_MJ_per_m3": null}, "ground_state": {"method": "r²SCAN+U", "program": "dft", "energy_above_hull_meV_per_atom": 146, "magnetic_order": "ferromagnetic", "kind_of_order_is_decided_in_this_method": false}, "notes_on_the_results": {"notes": ["None of the figures below is given as a value, since it is an oxide or a halide that comes out as a metal, which is often false and then spoils the anisotropy.", "Spin–orbit coupling is added to the collinear state by second variation. In r²SCAN the spin moments within atomic spheres are Cu1 0.64, Cu2 0.57, F1 0.08, F2 0.08, F3 0.07 μB. This calculation leaves out the U, so its moments and gap differ from the ground state's. The net spin moment gives μ₀M = 0.18 T.", "The easiest direction comes out as b. Spins along [−0.08 0 1] cost 0.009 meV per magnetic atom more, and along [0.96 0 1], the hardest, 0.736. The barrier between the first two is K = 0.030 MJ/m³, to within about 0.002 from the k-points and their smearing.", "Orbital moments within atomic spheres, in second variation, with the spins along b and then along [−0.08 0 1], and positive where parallel to the atom's spin: Ag 0.004 and 0.002; Cu1 0.032 and 0.033; Cu2 0.033 and 0.034 μB.", "The remaining notes are on the crystal's structure and ground state.", "The magnetic order is undecided, since the lowest states are too close to rank with confidence.", "The ground state's Fermi level lies less than 0.1 eV above a gap of about 1.8 eV, with 1 electron between them for every 13 atoms.", "The crystal comes out as a metal with its U, which suits insulators: a U favours moments, and an order of charges or orbitals that would open a gap can be missed."]}, "run_times": {"this_property": ["r²SCAN single point with force-theorem magnetic anisotropy, 2 runs (13 atoms, 245 k-points, spin-polarised): 65 s and 3.8 min (1,960-point k-mesh for the non-self-consistent bands) on 16 vCPUs (AMD EPYC).", "pymatgen, Ewald sums of magnetic dipoles: 1 s on 4 vCPUs (Intel Xeon).", "Together these used 78 vCPU-minutes."]}}